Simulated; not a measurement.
{"formula": "Mg3Ir2In3", "space_group": "P-62m", "property": "optical response and colour of a metal", "method": {"name": "r²SCAN", "program": "dft", "known_error": "In our tests on 21 metals, its reflectance near 633 nm missed the measured one by 4 percentage points in the median, but by 19 to 28 in copper, TiN and AuAl₂, and in an earlier test by 38 in VN."}, "notes": ["The spectrum is that of independent particles, without local fields or spin–orbit coupling. The free electrons' damping isn't calculated, but taken as 0.1 eV. The transitions between bands are smeared by 0.1 eV, and their lifetimes, which would smooth peaks and dips, are left out.", "A reflectance is a flat surface's at normal incidence, and the colour is that of its mirror reflection in daylight. They and ε are means over polarisations. The film is free-standing and has that mean ε, and the sunlight is AM1.5G. The sphere is far smaller than the wavelength, and a value for a range is a mean over photon energy.", "The lowest plasmon is taken as the first energy at which ε₁ rises through zero with an ε₂ under 2, or under 5 if that zero is sharp. The strongest peak of energy loss can lie far higher. Over 8 eV ε₁ often grazes zero, so the plasmon can be many eV wide, and another zero could have counted. Its energy hasn't been tested against measurement."], "values": {"unscreened_plasma_energy_of_free_electrons_eV": 5.6, "least_unscreened_plasma_energy_over_polarisations_eV": 4.48, "polarisation_of_plasmon_and_onset": "across c", "lowest_plasmon_eV": 13.18, "interband_onset_eV": null, "reflectance_percent": {"450 nm": 60, "550 nm": 65, "633 nm": 72, "650 nm": 73}, "permittivity_at_633_nm": {"ε1": -15, "ε2": 14}, "interband_ε2": {"0.5 eV": 53, "0.75 eV": 65, "1 eV": 46, "1.25 eV": 52, "1.5 eV": 36, "2 eV": 14, "3 eV": 13, "5 eV": 4.6}, "plasmonic_quality_−ε1/ε2_at_633_nm": 1.0, "colour_CIELAB": {"L*": 85, "a*": 4, "b*": 5, "C*": 6}, "sunlight_absorbed_by_an_opaque_piece_percent": 30, "daylight_through_a_10_nm_film_percent": 29, "width_of_hyperbolic_range_eV": 0.0, "absorption_of_a_small_sphere_in_water_um2_per_um3": {"400 to 700 nm": 16, "700 to 1350 nm": 3.0}, "mean_interband_ε2_from_800_to_2500_nm": 51}, "structure": {"cell": {"a": 7.464, "c": 3.127}, "sites": [["Mg", "3f", 0.4078, 0, 0], ["Ir", "2d", "1/3", "2/3", 0.5], ["In", "3g", 0.7465, 0, 0.5]], "relaxed_in": "r²SCAN", "starting_structure": "a calculated one from the Alexandria database"}, "ground_state": {"method": "r²SCAN", "program": "dft", "energy_above_hull_meV_per_atom": 84, "magnetic_order": "none"}, "notes_on_the_results": {"notes": ["The free electrons' plasma energy is 5.60 eV (6.1 across c and 4.5 along c). The plasmon is given for light polarised across c, where the crystal conducts best. With the transitions between bands, the lowest plasmon lies at 13.18 eV, where that polarisation's ε₁ rises through zero and ε₂, with the free electrons' part, is 0.94.", "For light polarised across c, the ε₂ of the transitions between bands is already over 1 at 0.3 eV, the lowest energy that is looked at, so no onset is given. A clear window, in which it stays under 1 just above the plasmon, is looked for only where the plasmon lies under 5 eV.", "At 633 nm, by axis, ε is −21 + 13i across c and −2.8 + 17i along c. Depending on the polarisation, it reflects 81% across c and 55% along c, a contrast of 26 points.", "The absorption of a small sphere of it in water has no strong, clear peak between 0.5 and 5 eV, but rises to 116 μm² per μm³ by 5 eV. The sphere's plasmon needs ε₁ near −3.5 and a small ε₂.", "From 2.18 eV to 2.75 eV, ε₁ is negative for one polarisation and positive for another, and that is the widest of several such stretches. But to count as hyperbolic it has to be larger in size than ε₂ in both, and no such range is 0.05 eV wide. Within that stretch it comes nearest at 2.56 eV, where ε is −8.1 + 12i across c and 3.1 + 17i along c."]}, "run_times": {"this_property": ["r²SCAN single point with independent-particle optics (8 atoms, 504 k-points, 108 bands, k·p interpolation between the k-points): 2.1 min on 4 vCPUs (Intel Xeon)."]}}